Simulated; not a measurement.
{"formula": "C10H8Cl2CuN2", "space_group": "P-1", "property": "Bader charges", "method": {"name": "r²SCAN+rVV10, with Bader's analysis of the density", "program": "our DFT code", "known_error": "In our tests on over 100 crystals, our DFT code's and VASP's mean charges of an element differed by 0.01 e in the median, and by about 0.3 e at most, in perchlorates, where our DFT code's match a calculation with all the electrons."}, "notes": ["Sites are numbered by element in the order of the structure's list, and are given only where an element's atoms differ by 0.05 e or more.", "A Bader charge is not an oxidation state: in a salt it's usually smaller, and in an alloy it also counts how the atoms share the space.", "Our own script averages the atoms' charges, and gives any maximum of the density on a bond between two like atoms of a non-metal or metalloid to those atoms.", "The remaining notes are on the crystal's structure and ground state.", "r²SCAN binds monovalent Cu in halides too weakly against divalent Cu and the metal, by 0.3 to 0.5 eV for each Cu atom in our tests against measurement. So it makes the real CuCl, CuBr and CuI unstable, and halides with less Cu too stable.", "Without a U, the gap in r²SCAN+rVV10 of a compound with moments on an open d shell can be several times too narrow.", "r²SCAN+rVV10 can choose the wrong magnetic order, or give one to a crystal that really has none."], "caution": "The crystal's structure or ground state is in some doubt; see the notes after the results.", "values": {"mean_charges_e": {"N": -1.3, "H": 0.11, "Cu": 1.06, "C": 0.2, "Cl": -0.65}, "charges_of_unlike_sites_e": {"C1": 0.54, "C2": -0.02, "C3": -0.02, "C4": 0.51, "C5": -0.02, "C6": 0.52, "C7": -0.01, "C8": -0.02, "C9": -0.02, "C10": 0.54}, "mean_basin_volumes_Å3": {"N": 12.7, "H": 5.9, "Cu": 11.2, "C": 10.0, "Cl": 30.6}}, "structure": {"cell": {"a": 7.118, "b": 8.931, "c": 9.167, "alpha": 114.56, "beta": 104.99, "gamma": 97.96}, "sites": [["N", "2i", 0.0671, 0.1787, 0.3406], ["N", "2i", 0.3623, 0.3199, 0.6359], ["H", "2i", 0.1322, 0.3082, 0.9633], ["H", "2i", 0.1281, 0.8047, 0.3231], ["H", "2i", 0.137, 0.788, 0.8385], ["H", "2i", 0.2795, 0.1041, 0.0441], ["H", "2i", 0.2883, 0.6089, -0.0008], ["H", "2i", 0.3258, 0.9148, 0.5716], ["H", "2i", 0.411, 0.9308, 0.143], ["H", "2i", 0.4468, 0.4588, 0.1566], ["Cu", "2i", 0.2251, 0.4266, 0.4987], ["C", "2i", 0.0826, 0.8833, 0.8095], ["C", "2i", 0.0683, 0.8918, 0.2829], ["C", "2i", 0.0804, 0.1716, 0.8762], ["C", "2i", 0.1395, 0.0682, 0.3887], ["C", "2i", 0.1601, 0.0577, 0.9218], ["C", "2i", 0.2987, 0.1472, 0.5573], ["C", "2i", 0.3792, 0.0536, 0.6338], ["C", "2i", 0.4057, 0.6813, 0.1249], ["C", "2i", 0.4722, 0.8589, 0.2047], ["C", "2i", 0.4925, 0.5969, 0.2099], ["Cl", "2i", 0.055, 0.52, 0.3215], ["Cl", "2i", 0.4501, 0.6888, 0.672]], "relaxed_in": "r²SCAN+rVV10", "starting_structure": "a measured one from the Crystallography Open Database"}, "ground_state": {"method": "r²SCAN+rVV10", "program": "our DFT code", "energy_above_hull_meV_per_atom": 247, "magnetic_order": "ferromagnetic", "kind_of_order_is_decided_in_this_method": false}, "notes_on_the_results": {"notes": ["The remaining notes are on the crystal's structure and ground state.", "The magnetic order is undecided, since the lowest states are too close to rank with confidence.", "The gap depends on the order: in r²SCAN+rVV10 and on the same k-points, another state, with opposed spins and no net moment, has a gap that is 0.12 eV wider."]}, "run_times": {"this_property": ["Our DFT code, r²SCAN+rVV10 single point with Bader charges (46 atoms, 96 k-points, spin-polarised): 2.8 min on 16 vCPUs (Intel Xeon)."]}}